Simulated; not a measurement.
{"formula": "Ca2NbO3N", "space_group": "Cmc2_1", "property": "piezoelectric response", "method": {"name": "r²SCAN, from the Berry phases and stresses of strained cells, the Born charges and the vibrations at Γ, at 0 K", "program": "dft", "known_error": "In our tests of r²SCAN on three crystals like wurtzite, d₃₃ was 2 to 20% from the measured one, and a soft crystal's coefficients, or those whose electrons' and atoms' parts largely cancel, can be much further off."}, "notes": ["The coefficients are the independent ones of one domain, in Voigt's notation, with x along a and y in the plane of a and b. e is for a held strain, and d for a free crystal. Both change sign in the inverted crystal.", "The remaining notes are on the crystal's structure and ground state.", "In a wide-gap oxide of Ti, V, Nb, Ta, Mo or W, the gap in r²SCAN is typically 0 to 15% below the measured edge of absorption, by our tests."], "structure": {"cell": {"a": 11.104, "b": 6.1, "c": 5.836}, "sites": [["Ca", "8b", 0.148, 0.155, 0], ["Nb", "4a", 0, 0.3088, 0.4592], ["O", "4a", 0, 0.08, 0.7026], ["O", "8b", 0.1695, 0.2167, 0.398], ["N", "4a", 0, 0.4299, 0.1207]], "relaxed_in": "r²SCAN", "starting_structure": "a guess, made by putting other elements into another crystal's structure, and relaxing or resizing it with learned potentials"}, "values": {"largest_longitudinal_e_C_per_m2": 2.12, "largest_longitudinal_d_pC_per_N": 18.9, "largest_shear_d_pC_per_N": 28.8, "size_of_hydrostatic_d_pC_per_N": 12.7, "largest_longitudinal_g_mV_m_per_N": 88.4, "largest_thickness_coupling_k2_percent": 13.5, "largest_shear_thickness_coupling_k2_percent": 12.8, "largest_clamped_film_e31f_C_per_m2": 1.49, "largest_harvesting_figure_GPa": 11.9, "e_C_per_m2": {"e15": -0.04, "e24": 0.43, "e31": -0.32, "e32": 0.58, "e33": 2.12}, "d_pC_per_N": {"d15": -0.7, "d24": 8.1, "d31": -17.5, "d32": 11.3, "d33": 18.9}, "elastic_constants_GPa": {"C11": 202, "C12": 121, "C13": 97.9, "C22": 166, "C23": 43.0, "C33": 177, "C44": 52.6, "C55": 61.4, "C66": 60.9}}, "ground_state": {"method": "r²SCAN", "program": "dft", "energy_above_hull_meV_per_atom": 2, "magnetic_order": "none"}, "notes_on_the_results": {"notes": ["The longitudinal e is largest in size along c, at +2.12 C/m². Of that, +0.30 comes from the electrons with the atoms held, and +1.82 from the atoms' shifts.", "A plate's most nearly longitudinal thickness vibration has a coupling k² of up to 13.5%, with the plate's normal along c. Along it, the static permittivity with the cell held is 18.3, and the stiffness against stretching is 177 GPa. A shear thickness vibration's k² is up to 12.8%, with the normal along (x, y, z) = (0.61, 0.00, 0.79). Its motion is along (x, y, z) = (0.78, 0.00, −0.63), with an e of 0.96 C/m² in size and a stiffness at zero field of 46.3 GPa. The static permittivity along that normal is 15.3.", "In a film that its substrate holds in the plane, the transverse coefficient e₃₁,f, which is the charge on its faces for a stretch in the plane, is up to 1.49 C/m² in size, with the film's normal along c. With that normal, e₃₁,f is −1.49 C/m² for a stretch along (x, y, z) = (1.00, 0.00, 0.00), against +0.06 for one across that. Of the −1.49, +0.20 comes from the electrons with the atoms held, and −1.69 from the atoms' shifts. The harvesting figure e₃₁,f²/ε is up to 11.9 GPa, with the normal along c, where the film's relative permittivity is 21.2.", "In size, the largest longitudinal d is 18.9 pC/N, along c. The largest voltage coefficient g of a plate with electrodes on its faces, which is d over the free crystal's permittivity, both along its normal, is 88.4 mV m/N, along c. The largest shear coefficient of any cut is 28.8 pC/N in size, with the field along c, and the shear in the plane normal to the field. The hydrostatic coefficient, which is the polarisation that an equal pressure on all sides gives, is 12.7 pC/N in size. For a field along the polar axis, in whichever sense gives the larger result, the least of the three principal strain coefficients is −17.5 pC/N."]}, "run_times": {"this_property": ["r²SCAN DFPT Γ-point phonons, permittivity and Born charges with their ground state (14 atoms, 48 k-points, further k-points of its own for the field's response): 36 s on 16 vCPUs (Intel Xeon).", "r²SCAN single point with Berry-phase polarisation, 7 runs (14 atoms, 80 k-points): 18 to 37 s each on 4 vCPUs (Intel Xeon), summing to 3.5 min.", "Together these used 24 vCPU-minutes."]}}